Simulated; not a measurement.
{"formula": "EuRh2P2", "space_group": "I4/mmm", "property": "surface energy and work function", "of": {"face": "(1 0 1)", "termination": "half a plane of Eu, with Rh at 0.93 Å beneath it as cut"}, "method": {"name": "r²SCAN on a slab", "program": "dft", "known_error": "In our r²SCAN tests on four faces of Fe and Ni, work functions were 0.25 to 1.0 eV too low, and Fe's mean surface energy matched measurement; other magnets' are untested."}, "notes": ["The slab was started in the crystal's magnetic order, and no other was tried at the face.", "The surface stress is rough: in our test on one face of a metal, it went from 0.8 to 1.9 N/m with the mesh and the thickness.", "The moments are sizes, for each element's outermost atoms, however deep those lie. Each is within a sphere whose radius is about 0.4 of its atom's shortest bond, so a change in that bond at the face changes the value by that alone.", "The cut leaves half of one plane on each side, and a face that ends in a whole plane can have very different values.", "The cut breaks 18.6 Eu–P (3.06 Å), 18.6 Eu–Rh (3.19 Å), 9.3 Rh–P (2.41 Å) and 9.3 Rh–Rh (2.84 Å) bonds per nm², for the two new faces together.", "The slab is bare and stoichiometric. A learned potential (PET-OMat) chose its cut and starting positions, from which r²SCAN relaxed it. A reconstruction may have been missed, and no other thickness was tried.", "The remaining notes are on the crystal's structure and ground state.", "A real form can lie above another if it is made at high pressure or temperature. DFT can also misrank two forms, as r²SCAN puts rutile above anatase, and hcp Co above bcc.", "r²SCAN can make the volume of a compound of divalent Eu 5% too small.", "r²SCAN puts europium's filled 4f states too high, which often closes a gap.", "r²SCAN can choose the wrong magnetic order in a metal."], "caution": "Some of these results are doubtful; see the notes after them.", "structure": {"cell": {"a": 4.014, "c": 9.911}, "sites": [["Eu", "2a", 0, 0, 0], ["Rh", "4d", 0, 0.5, 0.25], ["P", "4e", 0, 0, 0.3846]], "relaxed_in": "r²SCAN", "starting_structure": "a calculated one from the Materials Project", "slab": {"atoms": 60, "thickness_A": 11.2, "surface_cell": {"a": 4.01, "b": 21.39, "gamma": 90.0}}}, "values": {"surface_energy_J_per_m2": 1.23, "work_function_eV": 3.18, "tensile_surface_stress_averaged_over_directions_N_per_m": -0.8, "outer_atoms_move_out_from_slab_middle_A": {"Eu": 0.03}, "moment_within_spheres_of_topmost_atoms_μB": {"Eu": 6.8}, "their_moment_within_spheres_in_the_crystal_μB": {"Eu": 6.65}}, "ground_state": {"method": "r²SCAN", "program": "dft", "energy_above_hull_meV_per_atom": 70, "magnetic_order": "antiferromagnetic"}, "notes_on_the_results": {"notes": ["Relaxing moves P atoms by up to 1.0 Å, so the values are of a face that has rearranged, and may no longer end as it was cut.", "Another cut of this face gives 0.95 J/m².", "The remaining notes are on the crystal's structure and ground state.", "The crystal lies 70 meV per atom above another structure of this formula, one built by analogy with a form of EuIr₂P₂, in space group P3_221."]}, "run_times": {"this_property": ["The learned potential PET-OMat, first guess at the structure, which DFT may not use (10 atoms): 14 s on 4 vCPUs (AMD EPYC).", "The learned potential PET-OMat, screening and relaxations of candidate slabs, 3 runs (at most 96 atoms): from 23 s (1 face) to 2.0 min (12 faces) on 16 vCPUs (Intel Xeon), summing to 3.1 min.", "r²SCAN relaxation in a fixed cell, 5 runs (spin-polarised, cell with vacuum): from 37 s (20 atoms, 81 k-points, 5 steps) to 6.5 min (60 atoms, 18 k-points, 7 steps) on 16 vCPUs, summing to 13 min.", "r²SCAN single point, 10 runs (spin-polarised): from 15 s (10 atoms, 1,372 k-points) to 6.1 min (60 atoms, 42 k-points, cell with vacuum) on 16 vCPUs, summing to 16 min.", "Together these used 8.5 vCPU-hours.", "These runs were for 5 cuts of its faces together."]}}